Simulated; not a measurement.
{"formula": "BaCoGe", "space_group": "P4/nmm", "property": "Bader charges", "method": {"name": "r²SCAN+rVV10, with Bader's analysis of the density", "program": "our DFT code", "known_error": "In our tests on over 100 crystals, our DFT code's and VASP's mean charges of an element differed by 0.01 e in the median, and by about 0.3 e at most, in perchlorates, where our DFT code's match a calculation with all the electrons."}, "notes": ["A Bader charge is not an oxidation state: in a salt it's usually smaller, and in an alloy it also counts how the atoms share the space.", "Our own script averages the atoms' charges, and gives any maximum of the density on a bond between two like atoms of a non-metal or metalloid to those atoms.", "Electrons between the atoms, as in an electride, count as an atom's unless the density has a maximum there.", "The remaining notes are on the crystal's structure and ground state.", "r²SCAN puts the magnetic metals Cr, Fe and Co too low in energy beside many of their compounds, so one that has been made can seem unstable, most of all where that element is among its competing phases.", "r²SCAN+rVV10 can give a metal moments that are too large, or that the real one lacks, and can choose the wrong order."], "caution": "The crystal's structure or ground state is in some doubt; see the notes after the results.", "structure": {"origin_choice": 2, "cell": {"a": 4.112, "c": 9.851}, "sites": [["Ba", "2c", 0.25, 0.25, 0.2864], ["Co", "2a", 0.75, 0.25, 0], ["Ge", "2c", 0.25, 0.25, 0.8803]], "relaxed_in": "r²SCAN+rVV10", "starting_structure": "a calculated one from the Alexandria database"}, "values": {"mean_charges_e": {"Ba": 0.94, "Co": -0.09, "Ge": -0.85}, "mean_basin_volumes_Å3": {"Ba": 41.1, "Co": 14.5, "Ge": 27.6}}, "ground_state": {"method": "r²SCAN+rVV10", "program": "our DFT code", "energy_above_hull_meV_per_atom": 137, "magnetic_order": "antiferromagnetic"}, "notes_on_the_results": {"notes": ["The remaining notes are on the crystal's structure and ground state.", "In its magnetic order, a distortion strains the crystal by up to 1.1%, which is averaged out in the structure that is given."]}, "run_times": {"this_property": ["Our DFT code, r²SCAN+rVV10 single point with Bader charges (12 atoms, 280 k-points, spin-polarised): 47 s on 16 vCPUs (AMD EPYC)."]}}